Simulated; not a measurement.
{"material": "In₂Se₃-oct on GeH", "family": "stacked monolayers of unlike semiconductors", "design": {"first": "GeH", "second": "In2Se3-oct"}, "what": "The band offsets of one monolayer on another. The barrier for an electron is the second sheet's conduction edge less the first's, and for a hole the first's valence edge less the second's. Where a sheet's two faces are of different elements, the one named last faces the other sheet. A polar sheet's free structure may be given either way up. No sheet's stability was tested. Structures are Cartesian, in Å.", "method": "Each free sheet is relaxed in r²SCAN+rVV10 within its structure type, after a rough relaxation in PBEsol. Its band edges against the vacuum are HSE06's, with r²SCAN's shift by spin–orbit coupling. A slightly strained common cell, relaxed in r²SCAN+rVV10, adds the dipole that joining makes. It stands for a twisted or incommensurate stack, on which the spacing and binding depend. The sheets' mixing of states and screening of each other are left out, as are excitons, and an alloy is one ordered cell. All is in VASP, without spin polarisation.", "check_against_measurements": {"summary": "No barrier for electrons was scored against a measurement in this family. Five between dichalcogenides of Mo, W or Pt were missed by 0.07 eV on average (Baranowski 2017, Li 2021, Catanzaro 2023, Zhao 2024, Zhang 2025). The one that was found for another sheet, from MoS₂ into BN, is converted from two measurements for holes that disagree (Xing 2020, Huberich 2026), and the calculation is 1.3 eV under their mean. The barrier for holes failed its check, mostly through doubtful measurements that it missed by up to 2.8 eV, as from WSe₂ into SnS₂ (Zribi 2019). It was 0.4 to 0.5 eV too small into BN from three dichalcogenides (Ulstrup 2019, Sushko 2020, Magorrian 2022), and 0.4 too large from MoSe₂ into PbI₂ (Xiao 2020). From WS₂ into GaS it is 0.97 eV, against 0.58 for stoichiometric GaS and 0.92 for a sulphur-poor film (Lu 2021). The least change below is a guess from those misses. No binding energy was checked.", "properties": {"barrier for electrons": {"bar": "unchecked", "least_change_taken_as_resolved": "0.6 eV"}}, "failed": {"barrier for holes": "an error in a change of 1.12 eV, against a bar of 0.35 and 1.07 for predicting no change, mostly through three doubtful measurements among nine"}}, "caution": "Some of these results are doubtful; see the notes after them.", "first": {"name": "GeH", "formula": "GeH", "structure_type": "a honeycomb capped on both sides", "edges_against_the_facing_vacuum_eV": {"r2SCAN": {"valence": -5.007, "conduction": -3.434}, "HSE06": {"valence": -5.224, "conduction": -3.176}, "HSE06_with_spin_orbit_shift": {"valence": -5.13, "conduction": -3.178}}, "edges_in_this_cell's_zone": ["Γ", "Γ"], "gap_eV": 1.952, "least_direct_gap_eV": 1.952, "vacuum_rise_from_far_to_facing_side_eV": -0.0, "before_relaxing": {"symbols": ["H", "Ge", "Ge", "H"], "cell": [[4.008, 0.0, 0.0], [-2.004, 3.47103, 0.0], [0.0, 0.0, 17.656641]], "positions": [[0.0, 0.0, 7.0], [0.0, 0.0, 8.51], [-0.0, 2.31402, 9.146641], [-0.0, 2.31402, 10.656641]]}, "relaxed": {"symbols": ["H", "Ge", "Ge", "H"], "cell": [[3.999243, 0.0, 0.0], [-1.999622, 3.463446, 0.0], [0.0, 0.0, 17.814581]], "positions": [[0.0, 0.0, 7.0], [0.0, 0.0, 8.537005], [0.0, 2.308964, 9.277576], [0.0, 2.308964, 10.814581]]}}, "second": {"name": "In2Se3-oct", "formula": "In2Se3", "structure_type": "the polar α form, whose octahedral In is nearer the other sheet for oct, and whose tetrahedral In for tet", "edges_against_the_facing_vacuum_eV": {"r2SCAN": {"valence": -6.705, "conduction": -5.499}, "HSE06": {"valence": -6.989, "conduction": -5.432}, "HSE06_with_spin_orbit_shift": {"valence": -6.934, "conduction": -5.43}}, "edges_in_this_cell's_zone": ["Γ", "Γ"], "gap_eV": 1.504, "least_direct_gap_eV": 1.504, "vacuum_rise_from_far_to_facing_side_eV": 1.433, "before_relaxing": {"symbols": ["Se", "In", "Se", "In", "Se"], "cell": [[4.0348, 0.0, 0.0], [-2.0174, 3.494239, 0.0], [0.0, 0.0, 20.217328]], "positions": [[0.0, 0.0, 7.0], [0.0, 2.329493, 8.199109], [0.0, 2.329493, 10.819109], [2.0174, 1.164746, 12.018218], [0.0, 0.0, 13.217328]]}, "relaxed": {"symbols": ["Se", "In", "Se", "In", "Se"], "cell": [[4.032916, 0.0, 0.0], [-2.016458, 3.492607, 0.0], [0.0, 0.0, 20.744168]], "positions": [[0.0, 0.0, 7.0], [-0.0, 2.328405, 8.237844], [-0.0, 2.328405, 10.748834], [2.016458, 1.164202, 12.42927], [0.0, 0.0, 13.744168]]}}, "alignment": "type III by the free sheets, with the conduction edge of In₂Se₃-oct 0.30 eV below the valence edge of GeH. The dipole would part those edges by 0.21 eV, but it includes electrons that cross between the sheets, which can't open a gap", "barriers_from_first_into_second_eV": {"electron": -1.737, "hole": 1.29}, "stack": {"principal_strains": [[0.0042, 0.0042], [-0.0042, -0.0042]], "spacing_A": 2.677, "rigid_binding_meV_per_A2": 8.62, "rise_of_second_sheet_by_the_dipole_eV": 0.515, "before_relaxing": {"symbols": ["H", "Ge", "Ge", "H", "H", "Ge", "Ge", "H", "H", "Ge", "Ge", "H", "H", "Ge", "Ge", "H", "H", "Ge", "Ge", "H", "H", "Ge", "Ge", "H", "H", "Ge", "Ge", "H", "Se", "In", "Se", "In", "Se", "Se", "In", "Se", "In", "Se", "Se", "In", "Se", "In", "Se", "Se", "In", "Se", "In", "Se", "Se", "In", "Se", "In", "Se", "Se", "In", "Se", "In", "Se", "Se", "In", "Se", "In", "Se"], "cell": [[10.625641, 0.0, 0.0], [-5.312819, 9.202074, 0.0], [0.0, 0.0, 27.276749]], "positions": [[6.830769, 1.314582, 7.0], [6.830769, 1.314582, 8.537005], [4.553846, 0.876388, 9.277576], [4.553846, 0.876388, 10.814581], [6.071795, 5.258328, 7.0], [6.071795, 5.258328, 8.537005], [3.794872, 4.820134, 9.277576], [3.794872, 4.820134, 10.814581], [3.035898, 2.629164, 7.0], [3.035898, 2.629164, 8.537005], [0.758975, 2.19097, 9.277576], [0.758975, 2.19097, 10.814581], [0.0, 0.0, 7.0], [0.0, 0.0, 8.537005], [3.035898, 8.763881, 9.277576], [3.035898, 8.763881, 10.814581], [2.276924, 6.57291, 7.0], [2.276924, 6.57291, 8.537005], [1e-06, 6.134717, 9.277576], [1e-06, 6.134717, 10.814581], [-0.758974, 3.943746, 7.0], [-0.758974, 3.943746, 8.537005], [7.589744, 3.505552, 9.277576], [7.589744, 3.505552, 10.814581], [-1.517948, 7.887492, 7.0], [-1.517948, 7.887492, 8.537005], [-3.794871, 7.449299, 9.277576], [-3.794871, 7.449299, 10.814581], [1.82795, 8.057492, 20.276749], [2.586924, 5.866522, 19.038905], [2.586924, 5.866522, 16.527915], [0.310001, 6.304717, 14.847479], [1.82795, 8.057492, 13.532581], [4.863847, 5.428328, 20.276749], [5.622821, 3.237358, 19.038905], [5.622821, 3.237358, 16.527915], [3.345898, 3.675552, 14.847479], [4.863847, 5.428328, 13.532581], [7.899744, 2.799164, 20.276749], [8.658718, 0.608194, 19.038905], [8.658718, 0.608194, 16.527915], [6.381795, 1.046388, 14.847479], [7.899744, 2.799164, 13.532581], [-1.966922, 6.74291, 20.276749], [-1.207948, 4.55194, 19.038905], [-1.207948, 4.55194, 16.527915], [7.14077, 4.990134, 14.847479], [-1.966922, 6.74291, 13.532581], [1.068975, 4.113746, 20.276749], [1.827949, 1.922776, 19.038905], [1.827949, 1.922776, 16.527915], [-0.448974, 2.36097, 14.847479], [1.068975, 4.113746, 13.532581], [4.104872, 1.484582, 20.276749], [-0.448973, 8.495686, 19.038905], [-0.448973, 8.495686, 16.527915], [-2.725896, 8.933881, 14.847479], [4.104872, 1.484582, 13.532581], [0.31, 0.17, 20.276749], [6.381796, 7.181104, 19.038905], [6.381796, 7.181104, 16.527915], [4.104873, 7.619299, 14.847479], [0.31, 0.17, 13.532581]]}, "relaxed": {"symbols": ["H", "Ge", "Ge", "H", "H", "Ge", "Ge", "H", "H", "Ge", "Ge", "H", "H", "Ge", "Ge", "H", "H", "Ge", "Ge", "H", "H", "Ge", "Ge", "H", "H", "Ge", "Ge", "H", "Se", "In", "Se", "In", "Se", "Se", "In", "Se", "In", "Se", "Se", "In", "Se", "In", "Se", "Se", "In", "Se", "In", "Se", "Se", "In", "Se", "In", "Se", "Se", "In", "Se", "In", "Se", "Se", "In", "Se", "In", "Se"], "cell": [[10.625641, 0.0, 0.0], [-5.312819, 9.202074, 0.0], [0.0, 0.0, 27.247729]], "positions": [[6.831739, 1.314431, 7.0], [6.831039, 1.314849, 8.538544], [4.555238, 0.874774, 9.277225], [4.555849, 0.873704, 10.811376], [6.071019, 5.259213, 7.00018], [6.071534, 5.258271, 8.538903], [3.7937, 4.819061, 9.279517], [3.79253, 4.818587, 10.81497], [3.035593, 2.628565, 7.000358], [3.036267, 2.628686, 8.539159], [0.759228, 2.190546, 9.281344], [0.75917, 2.190458, 10.818043], [0.000734, 4e-06, 7.00045], [0.000242, 1.8e-05, 8.539399], [3.037436, 8.764745, 9.280197], [3.038335, 8.765148, 10.816169], [2.27694, 6.573253, 7.000843], [2.277155, 6.573039, 8.539928], [0.000471, 6.134741, 9.281803], [0.000743, 6.134759, 10.818632], [-0.758086, 3.943886, 7.000747], [-0.759044, 3.943752, 8.539807], [7.588992, 3.507133, 9.277263], [7.58863, 3.508426, 10.81146], [-1.51823, 7.886291, 7.000458], [-1.517782, 7.887423, 8.539355], [-3.795216, 7.449152, 9.281614], [-3.795565, 7.449251, 10.818546], [1.827411, 8.057764, 20.24738], [2.587295, 5.865781, 19.004615], [2.587788, 5.867045, 16.492018], [0.309613, 6.304547, 14.815171], [1.822973, 8.055055, 13.491293], [4.863545, 5.428849, 20.247462], [5.623, 3.236845, 19.004545], [5.623538, 3.237915, 16.4928], [3.344832, 3.677257, 14.817053], [4.867238, 5.430181, 13.492928], [7.899504, 2.799441, 20.247344], [8.65906, 0.607081, 19.004781], [8.65956, 0.608552, 16.492904], [6.382068, 1.045463, 14.818072], [7.900384, 2.793746, 13.498967], [-1.967264, 6.743273, 20.247449], [-1.207867, 4.551365, 19.00457], [-1.207404, 4.552509, 16.491988], [7.141079, 4.991672, 14.816992], [-1.967481, 6.74256, 13.487986], [1.068619, 4.114249, 20.24731], [1.827784, 1.922027, 19.004658], [1.828499, 1.923089, 16.492703], [-0.44699, 2.360673, 14.816257], [1.068509, 4.114757, 13.487545], [4.104373, 1.48509, 20.247371], [-0.449007, 8.495165, 19.004599], [-0.448416, 8.496305, 16.49238], [-2.727201, 8.933027, 14.816286], [4.100678, 1.489083, 13.499117], [0.309628, 0.17041, 20.247729], [6.38198, 7.180713, 19.004771], [6.382499, 7.181791, 16.4931], [4.105262, 7.620382, 14.815993], [0.308084, 0.169045, 13.486971]]}}, "notes_on_the_results": {"warnings": ["Whatever its alignment is said to be, the junction has next to no gap, by HSE06's or r²SCAN's edges or at the k-points of the strained stack. Electrons can then cross between the sheets, which the stack's coarse k-mesh counts badly, so the dipole, the barriers and the type of alignment are unreliable."]}, "run_times": ["r²SCAN+rVV10 relaxation of a free sheet in VASP, on 8×8 k-points, 2 runs (4 to 5 atoms): 182 to 721 s each on 16 vCPUs (AMD EPYC, Intel Xeon).", "r²SCAN and HSE06 bands of a free sheet in VASP, on 12×12 k-points, 2 runs (4 to 5 atoms): 106 to 525 s each on 16 vCPUs (AMD EPYC, Intel Xeon).", "r²SCAN bands of a free sheet with spin–orbit coupling in VASP, on 24×24 k-points, 2 runs (4 to 5 atoms): 219 to 746 s each on 16 vCPUs (AMD EPYC).", "r²SCAN+rVV10 search for the stack's spacing in VASP, on 2×2 k-points (63 atoms): 1,200 s on 60 vCPUs (AMD EPYC).", "r²SCAN+rVV10 relaxation of the stack in VASP, on 2×2 k-points (63 atoms): 825 s on 60 vCPUs (AMD EPYC).", "r²SCAN+rVV10 energy and dipole of the stack in VASP, on 2×2 k-points (63 atoms): 491 s on 60 vCPUs (Intel Xeon).", "r²SCAN+rVV10 energy and dipole of the stack's lower sheet in VASP, on 2×2 k-points (28 atoms): 317 s on 60 vCPUs (AMD EPYC).", "r²SCAN+rVV10 energy and dipole of the stack's upper sheet in VASP, on 2×2 k-points (35 atoms): 264 s on 60 vCPUs (AMD EPYC)."]}